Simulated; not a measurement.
{"material": "Ga(010) on Ga-ended Ti₂GaC(0001) (211 MAX structure)", "family": "metal films on conducting carbides and nitrides", "design": {"metal": "Ga(010)", "substrate": "Ti2GaC(0001):Ga"}, "interface": "Ga(010) on Ga-ended Ti₂GaC(0001) (211 MAX structure)", "metal_structure": "α-gallium", "model": "A clean film on a clean face, at 0 K. It is strained to a common cell with at least six of its atoms to a layer, and never to a smaller one or a multiple of that, even where the two lattices match, so it usually meets the face at many different sites. The work of adhesion is the work to part them, or twice the metal's surface energy if that is less. The contact angle follows from it by the Young–Dupré equation.", "method": "r²SCAN+rVV10 with PAW at 450 eV, in the DFT code. The learned potential PET-MAD searched for the face's reconstruction and the film's placing, and DFT relaxed the lowest that it found, with the ceramic's lower half held and the film's outer layers rigid. There is no dipole correction. Each material's crystal and surface energy, and an insulator's band edges, were calculated once beforehand, and aren't among this design's timed runs.", "check_against_measurements": {"summary": "The work of adhesion was compared with published wetting, mostly read at second hand (Samsonov 1980, Xiao 1996, Nicholas 1998, Frage 2002, and others). Nearly all is of liquid drops, whose works were divided by 0.78, the median ratio of the liquids' measured tensions to the calculated surface energies. Only six pairs on these crystals were scored, too few for a verdict. Changes between Ag, Cu, Co and Ni on TiN were 0.89 J/m² off, against 1.68 for predicting none. The one change of substrate was 2.7 J/m² off, against a single doubtful angle for Co on ZrN, so the least change is supported only for a change of metal. On TiN and TiC, Ag, Cu, Co and Sn came out 0.5 to 1.2 J/m² too high. Pairs that reacted in the laboratory or were disputed were left out, though some are allowed here, such as Co on TiC. The angle was not scored, and the height is unchecked. Those six are all on the rock salt structure. Two that were found later, Cu on Mo₂C and Ag on Ti₂SnC, were missed by 0.1 and 0.2 J/m². The second was calculated to wet fully, so its value is just twice silver's surface energy. The other structures are unchecked, as are films of Sb, Bi and compounds.", "properties": {"work of adhesion": {"bar": "missed, with an error in a change of 1.30 J/m² where at most 0.45 was allowed, on 4 independent changes where 8 were needed", "least_change_taken_as_resolved": "1.5 J/m²"}}}, "warnings": ["This face's ending names its highest atoms, or an ionic crystal's highest cation, which needn't make up its whole outer plane."], "caution": "Some of these results are doubtful; see the notes after them.", "work_of_adhesion_J_per_m2": 2.17, "work_to_part_J_per_m2": 2.17, "work_to_part_before_sides_relax_J_per_m2": 2.23, "work_to_part_by_PET_MAD_J_per_m2": 1.85, "given_back_as_sides_relax_J_per_m2": {"film": 0.03, "ceramic": 0.03}, "contact_angle_degrees": 50, "metal_surface_energy_J_per_m2": 1.32, "ceramic_surface_energy_mean_of_both_faces_J_per_m2": 2.48, "first_layer_above_highest_ceramic_atom_angstrom": 2.3, "first_layer_to_nearest_ceramic_atom": {"Ga–Ti": {"least_angstrom": 4.48, "mean_angstrom": 4.63, "film_atoms": 10, "film_atoms_near_the_least": 10, "near_means_within_angstrom": 0.35}, "Ga–C": {"least_angstrom": 5.62, "mean_angstrom": 5.73, "film_atoms": 10, "film_atoms_near_the_least": 10, "near_means_within_angstrom": 0.35}, "Ga–Ga": {"least_angstrom": 2.46, "mean_angstrom": 2.53, "film_atoms": 10, "film_atoms_near_the_least": 10, "near_means_within_angstrom": 0.35}}, "in_the_top_angstrom_of_a_cell_of_the_bare_face": "1 Ga", "area_angstrom2": 97.4, "film_principal_strains": [0.0055, -0.033], "angle_as_laid_between_film_shortest_in_plane_bond_and_face_shortest_repeat_degrees": 12.0, "k_mesh": [4, 2, 1], "crystals": ["Ti₂GaC is indexed in P63/mmc, with a = 3.061 Å, c = 13.313 Å, as DFT relaxed it. It started from the Materials Project's entry mp-12537, which PET-MAD relaxed first.", "Ga is indexed in Cmce, with a = 4.461 Å, b = 7.564 Å, c = 4.491 Å, as DFT relaxed it."], "structure_relaxed_by_PET_MAD": {"cell_angstrom": [[6.122, 0.0, 0.0], [3.061, 15.906, 0.0], [0.0, 0.0, 33.575]], "elements": ["Ti", "Ti", "Ti", "Ti", "Ti", "Ti", "Ti", "Ti", "Ti", "Ti", "Ti", "Ti", "C", "C", "C", "C", "C", "C", "C", "C", "C", "C", "C", "C", "Ti", "Ti", "Ti", "Ti", "Ti", "Ti", "Ti", "Ti", "Ti", "Ti", "Ti", "Ti", "Ga", "Ga", "Ga", "Ga", "Ga", "Ga", "Ga", "Ga", "Ga", "Ga", "Ga", "Ga", "Ti", "Ti", "Ti", "Ti", "Ti", "Ti", "Ti", "Ti", "Ti", "Ti", "Ti", "Ti", "C", "C", "C", "C", "C", "C", "C", "C", "C", "C", "C", "C", "Ti", "Ti", "Ti", "Ti", "Ti", "Ti", "Ti", "Ti", "Ti", "Ti", "Ti", "Ti", "Ga", "Ga", "Ga", "Ga", "Ga", "Ga", "Ga", "Ga", "Ga", "Ga", "Ga", "Ga", "Ga", "Ga", "Ga", "Ga", "Ga", "Ga", "Ga", "Ga", "Ga", "Ga", "Ga", "Ga", "Ga", "Ga", "Ga", "Ga", "Ga", "Ga", "Ga", "Ga", "Ga", "Ga", "Ga", "Ga", "Ga", "Ga", "Ga", "Ga", "Ga", "Ga", "Ga", "Ga", "Ga", "Ga", "Ga", "Ga", "Ga", "Ga", "Ga", "Ga", "Ga", "Ga", "Ga", "Ga", "Ga", "Ga", "Ga", "Ga", "Ga", "Ga", "Ga", "Ga", "Ga", "Ga", "Ga", "Ga", "Ga", "Ga", "Ga", "Ga"], "positions_angstrom": [[1.53, 0.883, 5.5], [4.591, 0.883, 5.5], [3.06, 3.534, 5.5], [6.122, 3.534, 5.5], [4.591, 6.185, 5.5], [3.06, 8.836, 5.5], [1.53, 6.185, 5.5], [6.122, 8.836, 5.5], [4.591, 11.487, 5.5], [7.652, 11.487, 5.5], [6.122, 14.138, 5.5], [3.06, 14.138, 5.5], [9.182, 15.906, 6.615], [6.121, 15.906, 6.615], [1.529, 2.651, 6.615], [4.591, 2.651, 6.615], [3.06, 5.302, 6.615], [7.652, 7.953, 6.615], [6.121, 5.302, 6.615], [4.591, 7.953, 6.615], [3.06, 10.604, 6.615], [6.121, 10.604, 6.615], [4.591, 13.255, 6.615], [7.652, 13.255, 6.615], [6.121, 1.767, 7.781], [3.06, 1.767, 7.781], [1.53, 4.418, 7.781], [4.591, 4.418, 7.781], [3.06, 7.07, 7.781], [7.652, 9.721, 7.781], [6.121, 7.07, 7.781], [4.591, 9.721, 7.781], [3.06, 12.372, 7.781], [6.121, 12.372, 7.781], [4.591, 15.023, 7.781], [7.652, 15.023, 7.781], [1.531, 0.884, 9.956], [4.592, 0.884, 9.956], [3.061, 3.535, 9.956], [6.122, 3.535, 9.956], [4.592, 6.186, 9.956], [3.061, 8.837, 9.956], [1.531, 6.186, 9.956], [6.122, 8.837, 9.956], [4.592, 11.488, 9.956], [7.653, 11.488, 9.956], [6.122, 14.139, 9.956], [3.061, 14.139, 9.956], [6.129, 1.771, 12.113], [3.058, 1.767, 12.12], [1.536, 4.417, 12.138], [4.588, 4.424, 12.135], [3.064, 7.067, 12.162], [7.656, 9.718, 12.168], [6.126, 7.072, 12.157], [4.594, 9.719, 12.167], [3.064, 12.366, 12.149], [6.124, 12.366, 12.153], [4.599, 15.018, 12.125], [7.653, 15.018, 12.121], [-0.001, -0.001, 13.242], [3.054, 0.002, 13.261], [1.54, 2.641, 13.275], [4.6, 2.651, 13.25], [3.055, 5.285, 13.298], [1.544, 7.944, 13.312], [6.115, 5.299, 13.282], [4.606, 7.947, 13.31], [3.056, 10.604, 13.311], [6.113, 10.604, 13.312], [4.608, 13.262, 13.285], [7.66, 13.258, 13.283], [1.494, 0.876, 14.416], [4.584, 0.895, 14.376], [3.09, 3.497, 14.432], [6.142, 3.535, 14.406], [4.564, 6.168, 14.457], [3.098, 8.829, 14.473], [1.506, 6.156, 14.448], [6.161, 8.826, 14.468], [4.556, 11.505, 14.464], [7.624, 11.498, 14.461], [6.167, 14.167, 14.436], [3.085, 14.155, 14.417], [5.869, 2.006, 16.567], [2.998, 1.44, 16.592], [1.654, 4.293, 16.605], [4.737, 4.502, 16.604], [2.845, 7.121, 16.624], [7.909, 9.793, 16.634], [5.911, 7.079, 16.614], [4.861, 9.861, 16.622], [2.715, 12.586, 16.622], [5.898, 12.448, 16.605], [4.682, 14.902, 16.596], [8.128, 15.319, 16.586], [11.648, 19.895, 18.948], [8.69, 16.584, 18.837], [14.801, 29.395, 18.892], [11.698, 26.118, 18.976], [8.636, 23.027, 19.048], [11.268, 22.606, 18.955], [8.182, 19.416, 18.905], [11.355, 16.289, 18.825], [11.328, 28.83, 19.005], [14.335, 25.729, 19.059], [10.185, 18.241, 20.441], [7.129, 15.034, 20.393], [13.322, 27.754, 20.482], [10.176, 24.583, 20.508], [13.158, 21.462, 20.482], [9.67, 20.983, 20.475], [12.882, 17.804, 20.413], [12.865, 30.484, 20.452], [9.813, 27.277, 20.489], [12.799, 24.14, 20.513], [10.234, 21.463, 22.869], [13.295, 18.282, 22.869], [10.234, 15.101, 22.869], [10.234, 27.826, 22.869], [13.295, 24.645, 22.869], [12.774, 20.922, 22.869], [9.713, 17.741, 22.869], [15.835, 30.466, 22.869], [12.774, 27.285, 22.869], [9.713, 24.104, 22.869], [8.703, 19.873, 24.294], [11.764, 16.692, 24.294], [11.764, 29.416, 24.294], [14.825, 26.235, 24.294], [11.764, 23.054, 24.294], [11.244, 19.332, 24.294], [8.182, 16.151, 24.294], [14.305, 28.876, 24.294], [11.244, 25.694, 24.294], [14.305, 22.513, 24.294], [11.764, 19.873, 26.65], [8.703, 16.692, 26.65], [14.825, 29.417, 26.65], [11.764, 26.235, 26.65], [8.703, 23.054, 26.65], [11.244, 22.513, 26.65], [8.182, 19.332, 26.65], [11.244, 16.151, 26.65], [11.244, 28.876, 26.65], [14.305, 25.694, 26.65], [10.234, 18.282, 28.075], [7.172, 15.101, 28.075], [13.295, 27.826, 28.075], [10.234, 24.645, 28.075], [13.295, 21.463, 28.075], [9.713, 20.922, 28.075], [12.774, 17.741, 28.075], [12.774, 30.466, 28.075], [9.713, 27.285, 28.075], [12.774, 24.104, 28.075]]}, "structure_relaxed_by_DFT": {"cell_angstrom": [[6.122, 0.0, 0.0], [3.061, 15.906, 0.0], [0.0, 0.0, 33.575]], "elements": ["Ti", "Ti", "Ti", "Ti", "Ti", "Ti", "Ti", "Ti", "Ti", "Ti", "Ti", "Ti", "C", "C", "C", "C", "C", "C", "C", "C", "C", "C", "C", "C", "Ti", "Ti", "Ti", "Ti", "Ti", "Ti", "Ti", "Ti", "Ti", "Ti", "Ti", "Ti", "Ga", "Ga", "Ga", "Ga", "Ga", "Ga", "Ga", "Ga", "Ga", "Ga", "Ga", "Ga", "Ti", "Ti", "Ti", "Ti", "Ti", "Ti", "Ti", "Ti", "Ti", "Ti", "Ti", "Ti", "C", "C", "C", "C", "C", "C", "C", "C", "C", "C", "C", "C", "Ti", "Ti", "Ti", "Ti", "Ti", "Ti", "Ti", "Ti", "Ti", "Ti", "Ti", "Ti", "Ga", "Ga", "Ga", "Ga", "Ga", "Ga", "Ga", "Ga", "Ga", "Ga", "Ga", "Ga", "Ga", "Ga", "Ga", "Ga", "Ga", "Ga", "Ga", "Ga", "Ga", "Ga", "Ga", "Ga", "Ga", "Ga", "Ga", "Ga", "Ga", "Ga", "Ga", "Ga", "Ga", "Ga", "Ga", "Ga", "Ga", "Ga", "Ga", "Ga", "Ga", "Ga", "Ga", "Ga", "Ga", "Ga", "Ga", "Ga", "Ga", "Ga", "Ga", "Ga", "Ga", "Ga", "Ga", "Ga", "Ga", "Ga", "Ga", "Ga", "Ga", "Ga", "Ga", "Ga", "Ga", "Ga", "Ga", "Ga", "Ga", "Ga", "Ga", "Ga"], "positions_angstrom": [[1.53, 0.883, 5.5], [4.591, 0.883, 5.5], [3.06, 3.534, 5.5], [6.122, 3.534, 5.5], [4.591, 6.185, 5.5], [3.06, 8.836, 5.5], [1.53, 6.185, 5.5], [6.122, 8.836, 5.5], [4.591, 11.487, 5.5], [7.652, 11.487, 5.5], [6.122, 14.138, 5.5], [3.06, 14.138, 5.5], [9.182, 15.906, 6.615], [6.121, 15.906, 6.615], [1.529, 2.651, 6.615], [4.591, 2.651, 6.615], [3.06, 5.302, 6.615], [7.652, 7.953, 6.615], [6.121, 5.302, 6.615], [4.591, 7.953, 6.615], [3.06, 10.604, 6.615], [6.121, 10.604, 6.615], [4.591, 13.255, 6.615], [7.652, 13.255, 6.615], [6.121, 1.767, 7.781], [3.06, 1.767, 7.781], [1.53, 4.418, 7.781], [4.591, 4.418, 7.781], [3.06, 7.07, 7.781], [7.652, 9.721, 7.781], [6.121, 7.07, 7.781], [4.591, 9.721, 7.781], [3.06, 12.372, 7.781], [6.121, 12.372, 7.781], [4.591, 15.023, 7.781], [7.652, 15.023, 7.781], [1.531, 0.884, 9.956], [4.592, 0.884, 9.956], [3.061, 3.535, 9.956], [6.122, 3.535, 9.956], [4.592, 6.186, 9.956], [3.061, 8.837, 9.956], [1.531, 6.186, 9.956], [6.122, 8.837, 9.956], [4.592, 11.488, 9.956], [7.653, 11.488, 9.956], [6.122, 14.139, 9.956], [3.061, 14.139, 9.956], [6.122, 1.773, 12.121], [3.056, 1.772, 12.121], [1.529, 4.426, 12.137], [4.586, 4.429, 12.136], [3.062, 7.075, 12.161], [7.651, 9.725, 12.172], [6.122, 7.079, 12.159], [4.59, 9.725, 12.173], [3.061, 12.372, 12.16], [6.118, 12.371, 12.163], [4.589, 15.021, 12.136], [7.648, 15.021, 12.132], [-0.012, 0.008, 13.257], [3.049, 0.011, 13.263], [1.534, 2.652, 13.265], [4.596, 2.66, 13.253], [3.048, 5.297, 13.288], [1.542, 7.953, 13.31], [6.111, 5.307, 13.282], [4.601, 7.952, 13.312], [3.052, 10.611, 13.315], [6.11, 10.608, 13.32], [4.599, 13.268, 13.297], [7.656, 13.263, 13.293], [1.502, 0.89, 14.401], [4.575, 0.905, 14.384], [3.075, 3.512, 14.407], [6.135, 3.539, 14.395], [4.566, 6.169, 14.444], [3.086, 8.835, 14.46], [1.51, 6.173, 14.432], [6.146, 8.827, 14.459], [4.567, 11.509, 14.465], [7.629, 11.502, 14.452], [6.147, 14.178, 14.43], [3.069, 14.162, 14.421], [5.981, 1.923, 16.532], [2.968, 1.557, 16.574], [1.678, 4.432, 16.562], [4.676, 4.416, 16.557], [2.903, 7.117, 16.593], [7.877, 9.762, 16.614], [5.908, 7.036, 16.596], [4.864, 9.854, 16.608], [2.844, 12.5, 16.603], [5.964, 12.454, 16.594], [4.639, 14.943, 16.558], [7.956, 15.237, 16.607], [11.705, 19.885, 18.89], [8.672, 16.609, 18.823], [14.787, 29.415, 18.858], [11.713, 26.169, 18.944], [8.678, 23.058, 19.039], [11.272, 22.567, 18.909], [8.215, 19.354, 18.862], [11.319, 16.242, 18.798], [11.28, 28.835, 18.95], [14.317, 25.713, 19.056], [10.221, 18.258, 20.446], [7.122, 15.053, 20.388], [13.338, 27.804, 20.477], [10.205, 24.629, 20.504], [13.214, 21.449, 20.466], [9.686, 20.957, 20.448], [12.853, 17.782, 20.399], [12.8, 30.479, 20.458], [9.796, 27.268, 20.481], [12.787, 24.096, 20.508], [10.233, 21.46, 22.851], [13.294, 18.278, 22.851], [10.233, 15.097, 22.851], [10.233, 27.822, 22.851], [13.294, 24.641, 22.851], [12.774, 20.919, 22.851], [9.712, 17.737, 22.851], [15.835, 30.462, 22.851], [12.774, 27.281, 22.851], [9.712, 24.1, 22.851], [8.702, 19.869, 24.276], [11.764, 16.688, 24.276], [11.764, 29.413, 24.276], [14.825, 26.232, 24.276], [11.764, 23.05, 24.276], [11.243, 19.328, 24.276], [8.182, 16.147, 24.276], [14.304, 28.872, 24.276], [11.243, 25.691, 24.276], [14.304, 22.509, 24.276], [11.764, 19.869, 26.633], [8.702, 16.688, 26.633], [14.825, 29.413, 26.633], [11.764, 26.232, 26.633], [8.702, 23.05, 26.633], [11.243, 22.509, 26.633], [8.182, 19.328, 26.633], [11.243, 16.147, 26.633], [11.243, 28.872, 26.633], [14.304, 25.69, 26.633], [10.233, 18.278, 28.058], [7.172, 15.097, 28.058], [13.294, 27.822, 28.058], [10.233, 24.641, 28.058], [13.294, 21.46, 28.058], [9.712, 20.919, 28.058], [12.774, 17.737, 28.058], [12.774, 30.462, 28.058], [9.712, 27.281, 28.058], [12.774, 24.1, 28.058]]}, "notes_on_the_results": {"warnings": ["Ga(010) is a costly face of α-Ga (1.32 J/m², against 0.75 for (100) by the same method), so it overstates how strongly gallium can hold."]}, "run_times": ["search of a film's placings with PET-MAD (156 atoms): 104 s on 16 vCPUs (AMD EPYC).", "r²SCAN+rVV10 relaxation of a slab, 5 runs (60 to 156 atoms): 59 to 763 s each on 16 vCPUs (AMD EPYC, Intel Xeon)."]}